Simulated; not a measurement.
{"formula": "YRuCu", "space_group": "Imma", "property": "optical response and colour of a metal", "method": {"name": "r²SCAN", "program": "dft", "known_error": "In our tests on 21 metals, its reflectance near 633 nm missed the measured one by 4 percentage points in the median, but by 19 to 28 in copper, TiN and AuAl₂, and in an earlier test by 38 in VN."}, "notes": ["The spectrum is that of independent particles, without local fields or spin–orbit coupling. The free electrons' damping isn't calculated, but taken as 0.1 eV. The transitions between bands are smeared by 0.1 eV, and their lifetimes, which would smooth peaks and dips, are left out.", "A reflectance is a flat surface's at normal incidence, and the colour is that of its mirror reflection in daylight. They and ε are means over polarisations. The film is free-standing and has that mean ε, and the sunlight is AM1.5G. The sphere is far smaller than the wavelength, and a value for a range is a mean over photon energy.", "r²SCAN puts the filled d bands of Cu too high, so any transitions from them begin too low, in a true metal by some tenths of an eV.", "The lowest plasmon is taken as the first energy at which ε₁ rises through zero with an ε₂ under 2, or under 5 if that zero is sharp. The strongest peak of energy loss can lie far higher. Over 8 eV ε₁ often grazes zero, so the plasmon can be many eV wide, and another zero could have counted. Its energy hasn't been tested against measurement."], "structure": {"cell": {"a": 5.087, "b": 5.147, "c": 7.78}, "sites": [["Y", "4e", 0, 0.25, 0.6275], ["Ru", "4a", 0, 0, 0], ["Cu", "4c", 0.25, 0.25, 0.25]], "relaxed_in": "r²SCAN", "starting_structure": "a calculated one from the Alexandria database"}, "values": {"unscreened_plasma_energy_of_free_electrons_eV": 4.27, "least_unscreened_plasma_energy_over_polarisations_eV": 3.48, "polarisation_of_plasmon_and_onset": "along b", "lowest_plasmon_eV": 13.3, "interband_onset_eV": null, "reflectance_percent": {"450 nm": 55, "550 nm": 62, "633 nm": 61, "650 nm": 61}, "permittivity_at_633_nm": {"ε1": -2.9, "ε2": 27}, "interband_ε2": {"0.5 eV": 56, "0.75 eV": 54, "1 eV": 40, "1.25 eV": 29, "1.5 eV": 31, "2 eV": 26, "3 eV": 16, "5 eV": 7.4}, "plasmonic_quality_−ε1/ε2_at_633_nm": 0.11, "colour_CIELAB": {"L*": 82, "a*": -2, "b*": 5, "C*": 6}, "sunlight_absorbed_by_an_opaque_piece_percent": 38, "daylight_through_a_10_nm_film_percent": 18, "width_of_hyperbolic_range_eV": 0.0, "absorption_of_a_small_sphere_in_water_um2_per_um3": {"400 to 700 nm": 14, "700 to 1350 nm": 4.1}, "mean_interband_ε2_from_800_to_2500_nm": 41}, "ground_state": {"method": "r²SCAN", "program": "dft", "energy_above_hull_meV_per_atom": 0, "magnetic_order": "none"}, "notes_on_the_results": {"notes": ["The free electrons' plasma energy is 4.27 eV (3.5 along a, 5.4 along b and 3.6 along c). The plasmon is given for light polarised along b, where the crystal conducts best. That polarisation's ε₁ first rises through zero at 10.02 eV, but with an ε₂ of 2.5 that is too damped to count as a plasmon. With such a loss a zero counts only if its width is under a fifth of its energy, and this one's width is 6.59 eV. The lowest zero that is sharp, or has little loss, is the plasmon at 13.30 eV.", "For light polarised along b, the ε₂ of the transitions between bands is already over 1 at 0.3 eV, the lowest energy that is looked at, so no onset is given. A clear window, in which it stays under 1 just above the plasmon, is looked for only where the plasmon lies under 5 eV.", "At 633 nm, by axis, ε is 6.9 + 28i along a, −7.8 + 22i along b and −7.9 + 31i along c. Depending on the polarisation, it reflects 56% along a, 63% along b and 65% along c, a contrast of 9 points.", "The absorption of a small sphere of it in water has no strong, clear peak between 0.5 and 5 eV, but rises to 70 μm² per μm³ by 5 eV. The sphere's plasmon needs ε₁ near −3.5 and a small ε₂.", "From 0.88 eV to 2.21 eV, ε₁ is negative for one polarisation and positive for another, and that is the widest of several such stretches. But to count as hyperbolic it has to be larger in size than ε₂ in both, and no such range is 0.05 eV wide. Within that stretch it comes nearest at 1.24 eV, where ε is 4.2 + 25i along a, −23 + 34i along b and 14 + 31i along c."]}, "run_times": {"this_property": ["r²SCAN single point with independent-particle optics (6 atoms, 576 k-points, 288-point k-mesh for the optics, 99 bands, k·p interpolation between the k-points): 70 s on 4 vCPUs (AMD EPYC)."]}}